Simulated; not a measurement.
{"formula": "MnCo2Ni8", "space_group": "C2/m", "property": "magnetic moments under pressure", "method": {"name": "r²SCAN, from cells of slightly less and more volume with the shape and atoms relaxed, at 0 K", "program": "dft", "known_error": "In our tests of r²SCAN on three strongly magnetic metals, the net moment's fall with pressure was within 12% of the measured one in two of them, but three times too small in YFe₂, and in 29 crystals whose d ln m/d ln V was 1 or more, another meta-GGA found no magnetic order in half, and typically differed by a factor of two in the rest."}, "notes": ["The remaining notes are on the crystal's structure and ground state.", "r²SCAN puts the magnetic metals Cr, Fe and Co too low in energy beside many of their compounds, so one that has been made can seem unstable, most of all where that element is among its competing phases.", "r²SCAN can give a metal moments that are too large, or that the real one lacks, and can choose the wrong order."], "values": {"log_moment_slope_with_log_volume": 0.55, "hydrostatic_bulk_modulus_GPa": 205}, "structure": {"cell": {"a": 12.678, "b": 3.523, "c": 5.498, "beta": 104.48}, "sites": [["Mn", "2a", 0, 0, 0], ["Co", "4i", 0.2715, 0, 0.3654], ["Ni", "4i", 0.0916, 0, 0.4562], ["Ni", "4i", 0.1837, 0, 0.9103], ["Ni", "4i", 0.3625, 0, 0.8136], ["Ni", "4i", 0.4517, 0, 0.2775]], "relaxed_in": "r²SCAN", "starting_structure": "a calculated one from the Alexandria database"}, "ground_state": {"method": "r²SCAN", "program": "dft", "energy_above_hull_meV_per_atom": 24, "magnetic_order": "ferromagnetic"}, "notes_on_the_results": {"notes": ["With 2% less and more volume (steps of 0.02 in ln V), and the shape and atoms relaxed, in the same magnetic order, the pressure changes by +4.29 and −3.89 GPa, which is a bulk modulus of 205 GPa. Each 1% of volume changes a by 0.32%, b by 0.38% and c by 0.29%, and the angles too.", "The integral of the spin density's size, which is 1.38 μB per atom, changes by −1.12% when squeezed and by +1.10% when stretched, so d ln m/d ln V is 0.55. The net moment changes by −0.121 and +0.119 μB per formula unit."]}, "run_times": {"this_property": ["r²SCAN relaxation in a fixed cell, 9 runs (11 atoms, 800 k-points, spin-polarised): from 50 s (1 step) to 2.4 min (3 steps) on 16 vCPUs (Intel Xeon), summing to 13 min."]}}